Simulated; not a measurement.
{"formula": "Ti6Si2P", "space_group": "P-62m", "property": "Bader charges", "method": {"name": "r²SCAN, with Bader's analysis of the density", "program": "our DFT code", "known_error": "In our tests on over 100 crystals, our DFT code's and VASP's mean charges of an element differed by 0.01 e in the median, and by about 0.3 e at most, in perchlorates, where our DFT code's match a calculation with all the electrons."}, "notes": ["Sites are numbered by element in the order of the structure's list, and are given only where an element's atoms differ by 0.05 e or more.", "A Bader charge is not an oxidation state: in a salt it's usually smaller, and in an alloy it also counts how the atoms share the space.", "Our own script averages the atoms' charges, and gives any maximum of the density on a bond between two like atoms of a non-metal or metalloid to those atoms.", "Electrons between the atoms, as in an electride, count as an atom's unless the density has a maximum there."], "values": {"mean_charges_e": {"Ti": 1.06, "Si": -2.04, "P": -2.29}, "charges_of_unlike_sites_e": {"Ti1": 1.02, "Ti2": 1.1}, "mean_basin_volumes_Å3": {"Ti": 11.7, "Si": 23.3, "P": 21.1}}, "structure": {"cell": {"a": 6.777, "c": 3.46}, "sites": [["Ti", "3f", 0.2542, 0, 0], ["Ti", "3g", 0.5987, 0, 0.5], ["Si", "2c", "1/3", "2/3", 0], ["P", "1b", 0, 0, 0.5]], "relaxed_in": "r²SCAN", "starting_structure": "a calculated one, made by putting other elements into a structure from the Materials Project or the Crystallography Open Database and relaxing it with the learned potential PET-OMat"}, "ground_state": {"method": "r²SCAN", "program": "our DFT code", "energy_above_hull_meV_per_atom": 0, "magnetic_order": "none"}, "run_times": {"this_property": ["Our DFT code, r²SCAN single point with Bader charges (9 atoms, 896 k-points): 34 s on 4 vCPUs (AMD EPYC)."]}}